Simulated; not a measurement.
{"formula": "BaLa2S4", "space_group": "Cmcm", "property": "Bader charges", "method": {"name": "r²SCAN+rVV10, with Bader's analysis of the density", "program": "our DFT code", "known_error": "In our tests on over 100 crystals, our DFT code's and VASP's mean charges of an element differed by 0.01 e in the median, and by about 0.3 e at most, in perchlorates, where our DFT code's match a calculation with all the electrons."}, "notes": ["A Bader charge is not an oxidation state: in a salt it's usually smaller, and in an alloy it also counts how the atoms share the space.", "Our own script averages the atoms' charges, and gives any maximum of the density on a bond between two like atoms of a non-metal or metalloid to those atoms.", "The remaining notes are on the crystal's structure and ground state.", "The gap in r²SCAN+rVV10 is typically 20 to 30% too narrow, by our tests."], "caution": "The crystal's structure or ground state is in some doubt; see the notes after the results.", "structure": {"cell": {"a": 4.213, "b": 13.908, "c": 13.899}, "sites": [["Ba", "4c", 0, 0.1131, 0.25], ["La", "8f", 0, 0.3665, 0.0695], ["S", "4a", 0, 0, 0], ["S", "4c", 0, 0.4533, 0.25], ["S", "8f", 0, 0.2677, 0.6143]], "relaxed_in": "r²SCAN+rVV10", "starting_structure": "a calculated one from the Alexandria database"}, "values": {"mean_charges_e": {"Ba": 1.5, "La": 1.92, "S": -1.34}, "mean_basin_volumes_Å3": {"Ba": 27.1, "La": 21.4, "S": 33.4}}, "ground_state": {"method": "r²SCAN+rVV10", "program": "our DFT code", "energy_above_hull_meV_per_atom": 38, "magnetic_order": "none"}, "notes_on_the_results": {"notes": ["The remaining notes are on the crystal's structure and ground state.", "The crystal lies 38 meV per atom above another structure of this formula, one built by analogy with a form of BaNd₂S₄, in space group Pnma."]}, "run_times": {"this_property": ["Our DFT code, r²SCAN+rVV10 single point with Bader charges (14 atoms, 96 k-points): 39 s on 4 vCPUs (AMD EPYC)."]}}